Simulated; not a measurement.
{"series": "Displacing Al, bonded to 6 F, in AlF3 (α-AlF₃ structure)", "what_changes": "the kick's direction (indexed in hexagonal axes)", "about": "These values are gathered from the members' own records, and the series may have further members that aren't given here. A pair of members is compared in the methods that have both. The methods disagree on it if two put it in opposite orders, each by more than any stated margin, and it's otherwise too close to tell if one is within that margin. Signs are counted likewise. A percentage is null where the mean size is within the margin. Agreement between methods doesn't show that they're right.", "quantities": [{"quantity": "the threshold displacement energy for any lasting damage, in eV", "methods_and_checks": ["Molecular dynamics in r²SCAN, in VASP, from rest, in cells of about 140 to 200 atoms. The damage may be among any of the crystal's elements, and not only the struck one. In crystals of this sort these thresholds haven't been checked against measurements. In oxides, the same method's least thresholds for O came out 60% and 72% under two measured ones."], "members": [{"member": "about 3° off [0 0 0 1], 52° from pointing at a bonded neighbour", "r²SCAN": 8.69}, {"member": "about 3° off [1 1 −2 0], 38° from pointing at a bonded neighbour", "note": "In this direction the damage was watched three times as long as in others, since that of one kick had healed, or seemed to change, after the usual time. At 61.6 eV one of the 2 sites that count as empty has its own atom only 0.85 bonds away, so there may be one vacancy fewer.", "r²SCAN": 59.0}, {"member": "about 3° off [1 0 −1 0], 40° from pointing at a bonded neighbour", "note": "At 81.0 eV one of the 2 sites that count as empty has an Al atom about a bond away on either side, so it could be read as a split interstitial, with one vacancy fewer.", "r²SCAN": 77.5}, {"member": "about 3° off the line of one of its bonds, towards that neighbour, 3° from pointing at a bonded neighbour", "note": "The site that is emptied is one of F. At 74.0 eV a Al–F distance fell to 0.98 Å, where these PAW files put two free atoms' energy 2.8 eV (4% of the kick) under that with all electrons. At 81.0 eV a Al–F distance fell to 0.96 Å, where these PAW files put two free atoms' energy 3.3 eV (4% of the kick) under that with all electrons.", "r²SCAN": 77.5}, {"member": "random direction 1, along [0.53 0.47 −1 0.54], 12° from pointing at a bonded neighbour", "note": "The damage at 67.5 eV lies in a narrow window, since the next stronger kick that was tried, 74.0 eV, left none.", "r²SCAN": 64.5}, {"member": "random direction 2, along [−0.28 1 −0.72 −0.28], 24° from pointing at a bonded neighbour", "r²SCAN": 70.8}, {"member": "random direction 3, along [1 −0.81 −0.19 0.09], 38° from pointing at a bonded neighbour", "note": "The site that is emptied is one of F.", "r²SCAN": 41.0}, {"member": "random direction 4, along [1 −0.14 −0.86 −0.18], 22° from pointing at a bonded neighbour", "note": "In this direction the damage was watched three times as long as in others, since that of one kick had healed, or seemed to change, after the usual time. At 61.6 eV one of the 3 sites that count as empty has its own atom only 0.90 bonds away, so there may be one vacancy fewer.", "r²SCAN": 59.0}, {"member": "random direction 5, along [−0.73 1 −0.27 0.68], 43° from pointing at a bonded neighbour", "note": "In this direction the damage was watched three times as long as in others, since that of one kick had healed, or seemed to change, after the usual time. At 67.5 eV one of the 2 sites that count as empty has its own atom only 0.83 bonds away, so there may be one vacancy fewer.", "r²SCAN": 64.5}, {"member": "random direction 6, along [0.3 0.7 −1 0.59], 9° from pointing at a bonded neighbour", "note": "The site that is emptied is one of F.", "r²SCAN": 64.5}]}, {"quantity": "the threshold displacement energy for a vacancy and an interstitial, in eV", "methods_and_checks": ["Molecular dynamics in r²SCAN, in VASP, from rest, in cells of about 140 to 200 atoms. The damage may be among any of the crystal's elements, and not only the struck one. In crystals of this sort these thresholds haven't been checked against measurements. In oxides, the same method's least thresholds for O came out 60% and 72% under two measured ones."], "members": [{"member": "about 3° off [0 0 0 1], 52° from pointing at a bonded neighbour", "r²SCAN": 8.69}, {"member": "about 3° off [1 1 −2 0], 38° from pointing at a bonded neighbour", "note": "In this direction the damage was watched three times as long as in others, since that of one kick had healed, or seemed to change, after the usual time. At 61.6 eV one of the 2 sites that count as empty has its own atom only 0.85 bonds away, so there may be one vacancy fewer.", "r²SCAN": 59.0}, {"member": "about 3° off [1 0 −1 0], 40° from pointing at a bonded neighbour", "note": "At 81.0 eV one of the 2 sites that count as empty has an Al atom about a bond away on either side, so it could be read as a split interstitial, with one vacancy fewer.", "r²SCAN": 77.5}, {"member": "about 3° off the line of one of its bonds, towards that neighbour, 3° from pointing at a bonded neighbour", "note": "The site that is emptied is one of F. At 74.0 eV a Al–F distance fell to 0.98 Å, where these PAW files put two free atoms' energy 2.8 eV (4% of the kick) under that with all electrons. At 81.0 eV a Al–F distance fell to 0.96 Å, where these PAW files put two free atoms' energy 3.3 eV (4% of the kick) under that with all electrons.", "r²SCAN": 77.5}, {"member": "random direction 1, along [0.53 0.47 −1 0.54], 12° from pointing at a bonded neighbour", "note": "The damage at 67.5 eV lies in a narrow window, since the next stronger kick that was tried, 74.0 eV, left none.", "r²SCAN": 64.5}, {"member": "random direction 2, along [−0.28 1 −0.72 −0.28], 24° from pointing at a bonded neighbour", "r²SCAN": 70.8}, {"member": "random direction 3, along [1 −0.81 −0.19 0.09], 38° from pointing at a bonded neighbour", "note": "The site that is emptied is one of F.", "r²SCAN": 41.0}, {"member": "random direction 4, along [1 −0.14 −0.86 −0.18], 22° from pointing at a bonded neighbour", "note": "In this direction the damage was watched three times as long as in others, since that of one kick had healed, or seemed to change, after the usual time. At 61.6 eV one of the 3 sites that count as empty has its own atom only 0.90 bonds away, so there may be one vacancy fewer.", "r²SCAN": 59.0}, {"member": "random direction 5, along [−0.73 1 −0.27 0.68], 43° from pointing at a bonded neighbour", "note": "In this direction the damage was watched three times as long as in others, since that of one kick had healed, or seemed to change, after the usual time. At 67.5 eV one of the 2 sites that count as empty has its own atom only 0.83 bonds away, so there may be one vacancy fewer.", "r²SCAN": 64.5}, {"member": "random direction 6, along [0.3 0.7 −1 0.59], 9° from pointing at a bonded neighbour", "note": "The site that is emptied is one of F.", "r²SCAN": 64.5}]}, {"quantity": "the energy stored in the relaxed damage that the weakest damaging kick leaves, in eV", "methods_and_checks": ["Single points in VASP, without spin, on the damage that r²SCAN's molecular dynamics left, relaxed in r²SCAN. The members' damage may be of different kinds. These energies haven't been checked against measurements."], "members": [{"member": "about 3° off [0 0 0 1], 52° from pointing at a bonded neighbour", "r²SCAN": 5.38, "PBEsol": 5.07, "RPBE": 4.81, "HSE06": 5.42}, {"member": "about 3° off [1 1 −2 0], 38° from pointing at a bonded neighbour", "note": "In this direction the damage was watched three times as long as in others, since that of one kick had healed, or seemed to change, after the usual time. At 61.6 eV one of the 2 sites that count as empty has its own atom only 0.85 bonds away, so there may be one vacancy fewer.", "r²SCAN": 11.05, "PBEsol": 10.6, "RPBE": 10.82, "HSE06": 11.06}, {"member": "about 3° off [1 0 −1 0], 40° from pointing at a bonded neighbour", "note": "At 81.0 eV one of the 2 sites that count as empty has an Al atom about a bond away on either side, so it could be read as a split interstitial, with one vacancy fewer.", "r²SCAN": 7.59, "PBEsol": 7.25, "RPBE": 7.52, "HSE06": 7.71}, {"member": "about 3° off the line of one of its bonds, towards that neighbour, 3° from pointing at a bonded neighbour", "note": "The site that is emptied is one of F. At 74.0 eV a Al–F distance fell to 0.98 Å, where these PAW files put two free atoms' energy 2.8 eV (4% of the kick) under that with all electrons. At 81.0 eV a Al–F distance fell to 0.96 Å, where these PAW files put two free atoms' energy 3.3 eV (4% of the kick) under that with all electrons.", "r²SCAN": 5.59, "PBEsol": 5.42, "RPBE": 5.75, "HSE06": 5.64}, {"member": "random direction 1, along [0.53 0.47 −1 0.54], 12° from pointing at a bonded neighbour", "note": "The damage at 67.5 eV lies in a narrow window, since the next stronger kick that was tried, 74.0 eV, left none.", "r²SCAN": 10.5, "PBEsol": 10.12, "RPBE": 10.5, "HSE06": 10.54}, {"member": "random direction 2, along [−0.28 1 −0.72 −0.28], 24° from pointing at a bonded neighbour", "r²SCAN": 12.57, "PBEsol": 12.16, "RPBE": 12.49, "HSE06": 12.62}, {"member": "random direction 3, along [1 −0.81 −0.19 0.09], 38° from pointing at a bonded neighbour", "note": "The site that is emptied is one of F.", "r²SCAN": 5.42, "PBEsol": 5.22, "RPBE": 5.52, "HSE06": 5.43}, {"member": "random direction 4, along [1 −0.14 −0.86 −0.18], 22° from pointing at a bonded neighbour", "note": "In this direction the damage was watched three times as long as in others, since that of one kick had healed, or seemed to change, after the usual time. At 61.6 eV one of the 3 sites that count as empty has its own atom only 0.90 bonds away, so there may be one vacancy fewer.", "r²SCAN": 13.77, "PBEsol": 13.15, "RPBE": 13.38, "HSE06": 13.81}, {"member": "random direction 5, along [−0.73 1 −0.27 0.68], 43° from pointing at a bonded neighbour", "note": "In this direction the damage was watched three times as long as in others, since that of one kick had healed, or seemed to change, after the usual time. At 67.5 eV one of the 2 sites that count as empty has its own atom only 0.83 bonds away, so there may be one vacancy fewer.", "r²SCAN": 10.32, "PBEsol": 9.96, "RPBE": 10.43, "HSE06": 10.32}, {"member": "random direction 6, along [0.3 0.7 −1 0.59], 9° from pointing at a bonded neighbour", "note": "The site that is emptied is one of F.", "r²SCAN": 5.46, "PBEsol": 5.28, "RPBE": 5.6, "HSE06": 5.47}], "agreement": {"margin": 0.2, "all methods": {"on_each_member's_sign": {"agree": 10, "disagree": 0}, "on_each_pair's_order": {"agree": 39, "disagree": 0, "too_close_to_tell": 6}}, "PBEsol against r²SCAN": {"on_each_member's_sign": {"agree": 10, "disagree": 0}, "on_each_pair's_order": {"agree": 39, "disagree": 0, "too_close_to_tell": 6}, "mean_difference": -0.342, "mean_absolute_difference_as_percent_of_the_mean_size": 3.9, "mean_absolute_difference_in_changes_between_members_as_percent_of_their_mean_size": 4.2}, "RPBE against r²SCAN": {"on_each_member's_sign": {"agree": 10, "disagree": 0}, "on_each_pair's_order": {"agree": 39, "disagree": 0, "too_close_to_tell": 6}, "mean_difference": -0.083, "mean_absolute_difference_as_percent_of_the_mean_size": 2.1, "mean_absolute_difference_in_changes_between_members_as_percent_of_their_mean_size": 7.4}, "HSE06 against r²SCAN": {"on_each_member's_sign": {"agree": 10, "disagree": 0}, "on_each_pair's_order": {"agree": 39, "disagree": 0, "too_close_to_tell": 6}, "mean_difference": 0.037, "mean_absolute_difference_as_percent_of_the_mean_size": 0.4, "mean_absolute_difference_in_changes_between_members_as_percent_of_their_mean_size": 1.0}}}]}